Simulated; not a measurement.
{"formula": "YIn(BO3)2", "space_group": "R-3", "property": "elastic stiffness", "method": {"name": "r²SCAN, from the stresses under strains of about 1% with the atoms relaxed, at 0 K", "program": "dft", "known_error": "In our tests of r²SCAN on semiconductors and insulators without moments, the bulk modulus was typically 6% from the measured one (167 crystals), and the shear modulus 4%, mostly too high (57)."}, "notes": ["The constants are the independent ones, in Voigt's notation, with x along a and y in the plane of a and b.", "The first three moduli are a polycrystal's, as Hill's means of Reuss's and Voigt's bounds, and they give the sound speeds and the Debye temperature. The hydrostatic bulk modulus is a single crystal's, in the limit of zero pressure. The minimum conductivity is Cahill's estimate of what vibrations alone would carry in the same solid fully disordered, at high temperature, and isn't the crystal's.", "An elastically stable crystal can still have unstable vibrations.", "The remaining notes are on the crystal's structure and ground state.", "The gap in r²SCAN is typically 20 to 30% too narrow, by our tests."], "values": {"bulk_modulus_GPa": 160, "shear_modulus_GPa": 66.7, "young_modulus_GPa": 176, "poisson_ratio": 0.32, "elastically_stable": true, "elastic_constants_GPa": {"C11": 299, "C12": 131, "C13": 113, "C33": 182, "C44": 67.7, "C14": 25.9, "C15": -12.3}, "density_g_per_cm3": 4.77, "hydrostatic_bulk_modulus_GPa": 154, "bulk_modulus_bounds_GPa": [154, 166], "shear_modulus_bounds_GPa": [61.5, 72.0], "universal_anisotropy_index": 0.94, "bulk_over_shear_modulus": 2.4, "young_moduli_along_x_y_z_GPa": [192, 192, 123], "linear_compressibilities_along_x_y_z_per_TPa": [1.31, 1.31, 3.87], "longitudinal_sound_speed_km_per_s": 7.22, "transverse_sound_speed_km_per_s": 3.74, "mean_sound_speed_km_per_s": 4.19, "debye_temperature_K": 557, "minimum_lattice_thermal_conductivity_W_per_m_K": 1.6}, "structure": {"cell": {"a": 4.903, "c": 16.107}, "sites": [["Y", "3a", 0, 0, 0], ["In", "3b", 0, 0, 0.5], ["B", "6c", 0, 0, 0.245], ["O", "18f", 0.0096, 0.2855, 0.2469]], "relaxed_in": "r²SCAN", "starting_structure": "a calculated one, made by putting other elements into a structure from the Materials Project or the Crystallography Open Database and relaxing it with the learned potential PET-OMat"}, "ground_state": {"method": "r²SCAN", "program": "dft", "energy_above_hull_meV_per_atom": 15, "magnetic_order": "none"}, "run_times": {"this_property": ["r²SCAN relaxation in a fixed cell for the elastic constants, 4 runs (10 atoms, 196 k-points): from 7 s (5 steps) to 11 s (4 steps) on 16 vCPUs (AMD EPYC), summing to 39 s."]}}